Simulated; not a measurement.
{"series": "HfO2 with 2 X on cation sites and 2 anion vacancies, in a cell of 32 formula units, as a (001) film at +2% strain", "what_changes": "the element X", "about": "These values are gathered from the members' own records, and the series may have further members that aren't given here. A pair of members is compared in the methods that have both. The methods disagree on it if two put it in opposite orders, each by more than any stated margin, and it's otherwise too close to tell if one is within that margin. Signs are counted likewise. A percentage is null where the mean size is within the margin. Agreement between methods doesn't show that they're right.", "quantities": [{"quantity": "the monoclinic (P2₁/c) phase's energy over that of the polar phase in the film's named orientation, in meV per formula unit", "methods_and_checks": ["DFT, from structures that the learned potential PET-MAD proposed. Each semilocal functional has its own relaxations, and any other method is a single point on those of r²SCAN+rVV10. A film is a bulk cell, strained from its own composition's stress-free polar phase. This phase takes its lowest orientation on that plane in r²SCAN+rVV10, while the polar one that it's set against isn't turned. The other methods mostly keep that orientation, which needn't be their lowest. The nearest checks against measurements follow, for r²SCAN+rVV10. The tetragonal phase's energy over the monoclinic's at 0 K, against the heats of that change in hot HfO2 and ZrO2: 28% too high on 2 values (mark 30%); the change is 98% off. This missed our marks. Whether the dopants with which one lab found a high remanent polarisation (Y, La, Sr, Ba, Nd, Sm and Er) favour polar over monoclinic HfO2, at 6.25%, more than those with a low one (Al, Ga, In, Mg, Co and Ni): 42 of 42 pairs go the right way. This met our marks. The order within either group wasn't tested. Which way HfO2's phases move with more Y, Sr, Ba, Mg or Ce, against experiment: 5 of 6 go the right way. This met our marks. The wrong one is Mg's."], "members": [{"member": "Sr", "r²SCAN": -52.5, "PBEsol": -51.0, "LDA": -38.4, "HSE06": -54.4}, {"member": "Mg", "r²SCAN": -95.4, "PBEsol": -92.7, "LDA": -84.3, "HSE06": -94.2}, {"member": "Ca", "r²SCAN": -73.5, "PBEsol": -72.6, "LDA": -63.4, "HSE06": -75.1}, {"member": "Ba", "note": "Its own record lists a doubt. The cell that is listed as the monoclinic phase is strongly distorted, and lies 25% of the way to the tetragonal phase.", "r²SCAN": -44.6, "PBEsol": -42.1, "LDA": -29.6, "HSE06": -44.5}]}, {"quantity": "the tetragonal (P4₂/nmc) phase's energy over that of the polar phase in the film's named orientation, in meV per formula unit", "methods_and_checks": ["DFT, from structures that the learned potential PET-MAD proposed. Each semilocal functional has its own relaxations, and any other method is a single point on those of r²SCAN+rVV10. A film is a bulk cell, strained from its own composition's stress-free polar phase. This phase takes its lowest orientation on that plane in r²SCAN+rVV10, while the polar one that it's set against isn't turned. The other methods mostly keep that orientation, which needn't be their lowest. The nearest checks against measurements follow, for r²SCAN+rVV10. The tetragonal phase's energy over the monoclinic's at 0 K, against the heats of that change in hot HfO2 and ZrO2: 28% too high on 2 values (mark 30%); the change is 98% off. This missed our marks. Whether the dopants with which one lab found a high remanent polarisation (Y, La, Sr, Ba, Nd, Sm and Er) favour polar over monoclinic HfO2, at 6.25%, more than those with a low one (Al, Ga, In, Mg, Co and Ni): 42 of 42 pairs go the right way. This met our marks. The order within either group wasn't tested. Which way HfO2's phases move with more Y, Sr, Ba, Mg or Ce, against experiment: 5 of 6 go the right way. This met our marks. The wrong one is Mg's."], "members": [{"member": "Sr", "note": "No value, as the tetragonal phase distorted past our own limits for counting it as that phase."}, {"member": "Mg", "note": "Its own record lists a doubt. The cell that is listed as tetragonal is so only on average. It has distorted with the cell's own period, and only 53% of the Hf and Zr that could have eight bonds keep them. An undistorted tetragonal phase would lie higher. In r²SCAN, the tetragonal phase distorted past our own limits for counting it as that phase. In PBEsol, the tetragonal phase distorted past our own limits for counting it as that phase.", "LDA": 21.7, "HSE06": 21.9}, {"member": "Ca", "note": "Its own record lists a doubt. The cell that is listed as tetragonal is so only on average. It has distorted with the cell's own period, and only 27% of the Hf and Zr that could have eight bonds keep them. An undistorted tetragonal phase would lie higher.", "r²SCAN": 6.3, "PBEsol": 5.7, "LDA": 5.1, "HSE06": 3.6}, {"member": "Ba", "note": "Its own record lists a doubt. The cell that is listed as tetragonal is so only on average. It has distorted with the cell's own period, and only 27% of the Hf and Zr that could have eight bonds keep them. An undistorted tetragonal phase would lie higher.", "r²SCAN": 6.6, "PBEsol": 3.7, "LDA": 4.4, "HSE06": 3.7}]}, {"quantity": "the best-oriented polar phase's energy over that of the polar phase in the film's named orientation, in meV per formula unit", "methods_and_checks": ["DFT, from structures that the learned potential PET-MAD proposed. Each semilocal functional has its own relaxations, and any other method is a single point on those of r²SCAN+rVV10. A film is a bulk cell, strained from its own composition's stress-free polar phase. This phase takes its lowest orientation on that plane in r²SCAN+rVV10, while the polar one that it's set against isn't turned. The other methods mostly keep that orientation, which needn't be their lowest. The nearest checks against measurements follow, for r²SCAN+rVV10. The tetragonal phase's energy over the monoclinic's at 0 K, against the heats of that change in hot HfO2 and ZrO2: 28% too high on 2 values (mark 30%); the change is 98% off. This missed our marks. Whether the dopants with which one lab found a high remanent polarisation (Y, La, Sr, Ba, Nd, Sm and Er) favour polar over monoclinic HfO2, at 6.25%, more than those with a low one (Al, Ga, In, Mg, Co and Ni): 42 of 42 pairs go the right way. This met our marks. The order within either group wasn't tested. Which way HfO2's phases move with more Y, Sr, Ba, Mg or Ce, against experiment: 5 of 6 go the right way. This met our marks. The wrong one is Mg's."], "members": [{"member": "Sr", "r²SCAN+rVV10": -19.1, "r²SCAN": -18.4, "PBEsol": -17.9, "LDA": -18.6, "HSE06": -12.6}, {"member": "Mg", "r²SCAN+rVV10": -15.8, "r²SCAN": -15.5, "PBEsol": -14.4, "LDA": -14.6, "HSE06": -12.1}, {"member": "Ca", "r²SCAN+rVV10": -19.1, "r²SCAN": -18.4, "PBEsol": -17.6, "LDA": -18.2, "HSE06": -13.6}, {"member": "Ba", "r²SCAN+rVV10": -19.5, "r²SCAN": -18.2, "PBEsol": -18.2, "LDA": -19.4, "HSE06": -11.2}], "agreement": {"margin": 2.0, "all methods": {"on_each_member's_sign": {"agree": 4, "disagree": 0}, "on_each_pair's_order": {"agree": 0, "disagree": 0, "too_close_to_tell": 6}}, "r²SCAN against r²SCAN+rVV10": {"on_each_member's_sign": {"agree": 4, "disagree": 0}, "on_each_pair's_order": {"agree": 3, "disagree": 0, "too_close_to_tell": 3}, "mean_difference": 0.75, "mean_absolute_difference_as_percent_of_the_mean_size": 4.1, "mean_absolute_difference_in_changes_between_members_as_percent_of_their_mean_size": null}, "PBEsol against r²SCAN+rVV10": {"on_each_member's_sign": {"agree": 4, "disagree": 0}, "on_each_pair's_order": {"agree": 3, "disagree": 0, "too_close_to_tell": 3}, "mean_difference": 1.35, "mean_absolute_difference_as_percent_of_the_mean_size": 7.3, "mean_absolute_difference_in_changes_between_members_as_percent_of_their_mean_size": null}, "LDA against r²SCAN+rVV10": {"on_each_member's_sign": {"agree": 4, "disagree": 0}, "on_each_pair's_order": {"agree": 3, "disagree": 0, "too_close_to_tell": 3}, "mean_difference": 0.675, "mean_absolute_difference_as_percent_of_the_mean_size": 3.7, "mean_absolute_difference_in_changes_between_members_as_percent_of_their_mean_size": null}, "HSE06 against r²SCAN+rVV10": {"on_each_member's_sign": {"agree": 4, "disagree": 0}, "on_each_pair's_order": {"agree": 0, "disagree": 0, "too_close_to_tell": 6}, "mean_difference": 6.0, "mean_absolute_difference_as_percent_of_the_mean_size": 32.7, "mean_absolute_difference_in_changes_between_members_as_percent_of_their_mean_size": null}}}, {"quantity": "the polar phase's gap, in eV", "methods_and_checks": ["DFT, from structures that the learned potential PET-MAD proposed. Each semilocal functional has its own relaxations, and any other method is a single point on those of r²SCAN+rVV10. A film is a bulk cell, strained from its own composition's stress-free polar phase. The gap counts a defect's level. The nearest checks against measurements follow. The HSE06 gap, against a film of Hf0.5Zr0.5O2: 6% too high on 1 value (mark 10%). This met our marks."], "members": [{"member": "Sr", "r²SCAN+rVV10": 4.0, "r²SCAN": 4.07, "PBEsol": 3.54, "LDA": 3.49, "HSE06": 5.11}, {"member": "Mg", "r²SCAN+rVV10": 4.27, "r²SCAN": 4.35, "PBEsol": 3.82, "LDA": 3.79, "HSE06": 5.41}, {"member": "Ca", "r²SCAN+rVV10": 3.96, "r²SCAN": 4.06, "PBEsol": 3.57, "LDA": 3.51, "HSE06": 5.11}, {"member": "Ba", "r²SCAN+rVV10": 4.27, "r²SCAN": 4.3, "PBEsol": 3.72, "LDA": 3.69, "HSE06": 5.34}], "agreement": {"margin": 0.03, "all methods": {"on_each_member's_sign": {"agree": 4, "disagree": 0}, "on_each_pair's_order": {"agree": 4, "disagree": 0, "too_close_to_tell": 2}}, "r²SCAN against r²SCAN+rVV10": {"on_each_member's_sign": {"agree": 4, "disagree": 0}, "on_each_pair's_order": {"agree": 4, "disagree": 0, "too_close_to_tell": 2}, "mean_difference": 0.07, "mean_absolute_difference_as_percent_of_the_mean_size": 1.7, "mean_absolute_difference_in_changes_between_members_as_percent_of_their_mean_size": 18.3}, "PBEsol against r²SCAN+rVV10": {"on_each_member's_sign": {"agree": 4, "disagree": 0}, "on_each_pair's_order": {"agree": 4, "disagree": 0, "too_close_to_tell": 2}, "mean_difference": -0.462, "mean_absolute_difference_as_percent_of_the_mean_size": 11.2, "mean_absolute_difference_in_changes_between_members_as_percent_of_their_mean_size": 40.8}, "LDA against r²SCAN+rVV10": {"on_each_member's_sign": {"agree": 4, "disagree": 0}, "on_each_pair's_order": {"agree": 4, "disagree": 0, "too_close_to_tell": 2}, "mean_difference": -0.505, "mean_absolute_difference_as_percent_of_the_mean_size": 12.2, "mean_absolute_difference_in_changes_between_members_as_percent_of_their_mean_size": 35.0}, "HSE06 against r²SCAN+rVV10": {"on_each_member's_sign": {"agree": 4, "disagree": 0}, "on_each_pair's_order": {"agree": 4, "disagree": 0, "too_close_to_tell": 2}, "mean_difference": 1.12, "mean_absolute_difference_as_percent_of_the_mean_size": 27.1, "mean_absolute_difference_in_changes_between_members_as_percent_of_their_mean_size": 22.5}}}, {"quantity": "the barrier to uniform reversal by the tetragonal structure, in meV per formula unit", "methods_and_checks": ["DFT, from structures that the learned potential PET-MAD proposed. Each semilocal functional has its own relaxations, and any other method is a single point on those of r²SCAN+rVV10. A film is a bulk cell, strained from its own composition's stress-free polar phase. A barrier is its top over the starting state, so it leaves out the larger climb from any lower structure on the way. Barriers have no measured values. The nearest checks against measurements follow, for r²SCAN+rVV10. The steepest slope of a uniform reversal's energy against its polarisation, on the route where it's least, against the coercive fields along c of (111) HfO2 films with Ce, Y or Zr: 7.7 times as large on 5 values (mark 50%). This missed our marks. Films switch by nuclei and moving walls."], "members": [{"member": "Sr", "note": "No value, as the reversed state relaxed to a structure nearer to the tetragonal phase."}, {"member": "Mg", "r²SCAN+rVV10": 46.4, "r²SCAN": 43.7, "PBEsol": 43.4, "LDA": 47.2, "HSE06": 44.1}, {"member": "Ca", "note": "Its own record lists a doubt. In r²SCAN, the reversed state of the route by the tetragonal structure relaxed to a structure nearer to the monoclinic phase.", "r²SCAN+rVV10": 52.0, "PBEsol": 49.1, "LDA": 51.8, "HSE06": 49.4}, {"member": "Ba", "note": "No value, as the reversed state relaxed to a structure nearer to the tetragonal phase."}], "agreement": {"margin": 2.0, "all methods": {"on_each_member's_sign": {"agree": 2, "disagree": 0}, "on_each_pair's_order": {"agree": 1, "disagree": 0}}, "PBEsol against r²SCAN+rVV10": {"on_each_member's_sign": {"agree": 2, "disagree": 0}, "on_each_pair's_order": {"agree": 1, "disagree": 0}, "mean_difference": -2.95, "mean_absolute_difference_as_percent_of_the_mean_size": 6.0, "mean_absolute_difference_in_changes_between_members_as_percent_of_their_mean_size": 1.8}, "LDA against r²SCAN+rVV10": {"on_each_member's_sign": {"agree": 2, "disagree": 0}, "on_each_pair's_order": {"agree": 1, "disagree": 0}, "mean_difference": 0.3, "mean_absolute_difference_as_percent_of_the_mean_size": 1.0, "mean_absolute_difference_in_changes_between_members_as_percent_of_their_mean_size": 17.9}, "HSE06 against r²SCAN+rVV10": {"on_each_member's_sign": {"agree": 2, "disagree": 0}, "on_each_pair's_order": {"agree": 1, "disagree": 0}, "mean_difference": -2.45, "mean_absolute_difference_as_percent_of_the_mean_size": 5.0, "mean_absolute_difference_in_changes_between_members_as_percent_of_their_mean_size": 5.4}}}, {"quantity": "the barrier to uniform reversal across the cation planes, in meV per formula unit", "methods_and_checks": ["DFT, from structures that the learned potential PET-MAD proposed. Each semilocal functional has its own relaxations, and any other method is a single point on those of r²SCAN+rVV10. A film is a bulk cell, strained from its own composition's stress-free polar phase. A barrier is its top over the starting state, so it leaves out the larger climb from any lower structure on the way. Barriers have no measured values. The nearest checks against measurements follow, for r²SCAN+rVV10. The steepest slope of a uniform reversal's energy against its polarisation, on the route where it's least, against the coercive fields along c of (111) HfO2 films with Ce, Y or Zr: 7.7 times as large on 5 values (mark 50%). This missed our marks. Films switch by nuclei and moving walls."], "members": [{"member": "Sr", "r²SCAN+rVV10": 147.1, "r²SCAN": 161.4, "PBEsol": 146.1, "LDA": 138.8, "HSE06": 174.8}, {"member": "Mg", "note": "Its own record lists a doubt. On the route across the cation planes, in r²SCAN and PBEsol, an atom ends on another site than its own, as when it fills a vacancy. That hop is part of the route's energies and of the charge that it moves.", "r²SCAN+rVV10": 166.2, "r²SCAN": 178.1, "PBEsol": 161.2, "LDA": 155.0, "HSE06": 190.4}, {"member": "Ca", "r²SCAN+rVV10": 156.4, "r²SCAN": 170.7, "PBEsol": 155.3, "LDA": 148.2, "HSE06": 185.7}, {"member": "Ba", "r²SCAN+rVV10": 145.2, "r²SCAN": 160.2, "PBEsol": 142.9, "LDA": 135.3, "HSE06": 170.9}], "agreement": {"margin": 2.0, "all methods": {"on_each_member's_sign": {"agree": 4, "disagree": 0}, "on_each_pair's_order": {"agree": 5, "disagree": 0, "too_close_to_tell": 1}}, "r²SCAN against r²SCAN+rVV10": {"on_each_member's_sign": {"agree": 4, "disagree": 0}, "on_each_pair's_order": {"agree": 5, "disagree": 0, "too_close_to_tell": 1}, "mean_difference": 13.9, "mean_absolute_difference_as_percent_of_the_mean_size": 9.0, "mean_absolute_difference_in_changes_between_members_as_percent_of_their_mean_size": 12.9}, "PBEsol against r²SCAN+rVV10": {"on_each_member's_sign": {"agree": 4, "disagree": 0}, "on_each_pair's_order": {"agree": 5, "disagree": 0, "too_close_to_tell": 1}, "mean_difference": -2.35, "mean_absolute_difference_as_percent_of_the_mean_size": 1.5, "mean_absolute_difference_in_changes_between_members_as_percent_of_their_mean_size": 18.3}, "LDA against r²SCAN+rVV10": {"on_each_member's_sign": {"agree": 4, "disagree": 0}, "on_each_pair's_order": {"agree": 5, "disagree": 0, "too_close_to_tell": 1}, "mean_difference": -9.4, "mean_absolute_difference_as_percent_of_the_mean_size": 6.1, "mean_absolute_difference_in_changes_between_members_as_percent_of_their_mean_size": 14.7}, "HSE06 against r²SCAN+rVV10": {"on_each_member's_sign": {"agree": 4, "disagree": 0}, "on_each_pair's_order": {"agree": 5, "disagree": 0, "too_close_to_tell": 1}, "mean_difference": 26.7, "mean_absolute_difference_as_percent_of_the_mean_size": 17.4, "mean_absolute_difference_in_changes_between_members_as_percent_of_their_mean_size": 23.9}}}, {"quantity": "the barrier on the lowest free path found, in meV per formula unit", "methods_and_checks": ["DFT, from structures that the learned potential PET-MAD proposed. Each semilocal functional has its own relaxations, and any other method is a single point on those of r²SCAN+rVV10. A film is a bulk cell, strained from its own composition's stress-free polar phase. A barrier is its top over the starting state, so it leaves out the larger climb from any lower structure on the way. On a free path the rows of atoms needn't reverse in step, so its barrier depends on the cell's size. The main method is r²SCAN+rVV10. The other methods have only the saddle that is highest in the main one. Barriers have no measured values. The nearest checks against measurements follow, for r²SCAN+rVV10. The steepest slope of a uniform reversal's energy against its polarisation, on the route where it's least, against the coercive fields along c of (111) HfO2 films with Ce, Y or Zr: 7.7 times as large on 5 values (mark 50%). This missed our marks. Films switch by nuclei and moving walls."], "members": [{"member": "Sr", "note": "Not every route had a reversed state to search towards. Its own record lists a doubt. In PET-MAD the free path passes through a structure 34 meV per formula unit below both polar states. The barrier that is given counts from the start, and the climb out of that structure is larger.", "r²SCAN+rVV10": 29.7, "r²SCAN": 29.5, "PBEsol": 25.7, "LDA": 27.5, "HSE06": 29.5}, {"member": "Mg", "r²SCAN+rVV10": 25.0, "r²SCAN": 21.4, "PBEsol": 21.8, "LDA": 26.1, "HSE06": 20.6}, {"member": "Ca", "note": "Its rows are in step at its top. Its own record lists a doubt. In r²SCAN no saddle was found near the free path's top, so it has no value there. In PET-MAD the free path passes through a structure 34 meV per formula unit below both polar states. The barrier that is given counts from the start, and the climb out of that structure is larger. The structure found as the free path's top lies no higher than an end of its path in HSE06 (29.3 meV per formula unit), so it's no top there, and isn't given as a barrier.", "r²SCAN+rVV10": 32.0, "PBEsol": 31.2, "LDA": 38.4}, {"member": "Ba", "note": "Not every route had a reversed state to search towards.", "r²SCAN+rVV10": 31.6, "r²SCAN": 24.1, "PBEsol": 25.1, "LDA": 35.0, "HSE06": 22.7}], "agreement": {"margin": 2.0, "all methods": {"on_each_member's_sign": {"agree": 4, "disagree": 0}, "on_each_pair's_order": {"agree": 3, "disagree": 1, "too_close_to_tell": 2}}, "PBEsol against r²SCAN+rVV10": {"on_each_member's_sign": {"agree": 4, "disagree": 0}, "on_each_pair's_order": {"agree": 4, "disagree": 0, "too_close_to_tell": 2}, "mean_difference": -3.62, "mean_absolute_difference_as_percent_of_the_mean_size": 12.3, "mean_absolute_difference_in_changes_between_members_as_percent_of_their_mean_size": 78.2}, "LDA against r²SCAN+rVV10": {"on_each_member's_sign": {"agree": 4, "disagree": 0}, "on_each_pair's_order": {"agree": 3, "disagree": 0, "too_close_to_tell": 3}, "mean_difference": 2.17, "mean_absolute_difference_as_percent_of_the_mean_size": 11.1, "mean_absolute_difference_in_changes_between_members_as_percent_of_their_mean_size": 122.7}, "r²SCAN against r²SCAN+rVV10": {"on_each_member's_sign": {"agree": 3, "disagree": 0}, "on_each_pair's_order": {"agree": 2, "disagree": 0, "too_close_to_tell": 1}, "mean_difference": -3.77, "mean_absolute_difference_as_percent_of_the_mean_size": 13.1, "mean_absolute_difference_in_changes_between_members_as_percent_of_their_mean_size": 110.6}, "HSE06 against r²SCAN+rVV10": {"on_each_member's_sign": {"agree": 3, "disagree": 0}, "on_each_pair's_order": {"agree": 2, "disagree": 0, "too_close_to_tell": 1}, "mean_difference": -4.5, "mean_absolute_difference_as_percent_of_the_mean_size": 15.6, "mean_absolute_difference_in_changes_between_members_as_percent_of_their_mean_size": 131.8}}}, {"quantity": "the polarisation that reverses by the tetragonal structure, in μC/cm²", "methods_and_checks": ["DFT, from structures that the learned potential PET-MAD proposed. Each semilocal functional has its own relaxations, and any other method is a single point on those of r²SCAN+rVV10. A film is a bulk cell, strained from its own composition's stress-free polar phase. The nearest checks against measurements follow, for r²SCAN+rVV10. The polarisation by the tetragonal route, against spontaneous ones inferred from Y-doped HfO2 films: 12% off on 3 values (mark 20%). This met our marks. That polarisation, against √3 times the remanent one of (111) HfO2 films with Ce, Y or Zr: 2.1 times as large on 5 values (mark 20%); the changes are 46% off; 2 of 2 go the right way. This missed our marks. A remanent value counts only the part of a film that is polar and switches."], "members": [{"member": "Sr", "note": "No value, as the reversed state relaxed to a structure nearer to the tetragonal phase."}, {"member": "Mg", "r²SCAN+rVV10": 40.7, "r²SCAN": 38.5, "PBEsol": 41.3, "LDA": 44.3}, {"member": "Ca", "note": "Its own record lists a doubt. In r²SCAN, the reversed state of the route by the tetragonal structure relaxed to a structure nearer to the monoclinic phase.", "r²SCAN+rVV10": 38.0, "PBEsol": 38.7, "LDA": 42.3}, {"member": "Ba", "note": "No value, as the reversed state relaxed to a structure nearer to the tetragonal phase."}], "agreement": {"margin": 0.3, "all methods": {"on_each_member's_sign": {"agree": 2, "disagree": 0}, "on_each_pair's_order": {"agree": 1, "disagree": 0}}, "PBEsol against r²SCAN+rVV10": {"on_each_member's_sign": {"agree": 2, "disagree": 0}, "on_each_pair's_order": {"agree": 1, "disagree": 0}, "mean_difference": 0.65, "mean_absolute_difference_as_percent_of_the_mean_size": 1.7, "mean_absolute_difference_in_changes_between_members_as_percent_of_their_mean_size": 3.7}, "LDA against r²SCAN+rVV10": {"on_each_member's_sign": {"agree": 2, "disagree": 0}, "on_each_pair's_order": {"agree": 1, "disagree": 0}, "mean_difference": 3.95, "mean_absolute_difference_as_percent_of_the_mean_size": 10.0, "mean_absolute_difference_in_changes_between_members_as_percent_of_their_mean_size": 25.9}}}, {"quantity": "the polarisation that reverses across the cation planes, in μC/cm²", "methods_and_checks": ["DFT, from structures that the learned potential PET-MAD proposed. Each semilocal functional has its own relaxations, and any other method is a single point on those of r²SCAN+rVV10. A film is a bulk cell, strained from its own composition's stress-free polar phase. The nearest checks against measurements follow, for r²SCAN+rVV10. The polarisation by the tetragonal route, against spontaneous ones inferred from Y-doped HfO2 films: 12% off on 3 values (mark 20%). This met our marks. That polarisation, against √3 times the remanent one of (111) HfO2 films with Ce, Y or Zr: 2.1 times as large on 5 values (mark 20%); the changes are 46% off; 2 of 2 go the right way. This missed our marks. A remanent value counts only the part of a film that is polar and switches."], "members": [{"member": "Sr", "r²SCAN+rVV10": 66.2, "r²SCAN": 68.4, "PBEsol": 66.1, "LDA": 64.3}, {"member": "Mg", "note": "Its own record lists a doubt. On the route across the cation planes, in r²SCAN and PBEsol, an atom ends on another site than its own, as when it fills a vacancy. That hop is part of the route's energies and of the charge that it moves.", "r²SCAN+rVV10": 70.5, "r²SCAN": 71.8, "PBEsol": 70.0, "LDA": 69.1}, {"member": "Ca", "r²SCAN+rVV10": 66.9, "r²SCAN": 68.8, "PBEsol": 66.6, "LDA": 65.1}, {"member": "Ba", "r²SCAN+rVV10": 65.1, "r²SCAN": 68.3, "PBEsol": 65.4, "LDA": 63.2}], "agreement": {"margin": 0.3, "all methods": {"on_each_member's_sign": {"agree": 4, "disagree": 0}, "on_each_pair's_order": {"agree": 5, "disagree": 0, "too_close_to_tell": 1}}, "r²SCAN against r²SCAN+rVV10": {"on_each_member's_sign": {"agree": 4, "disagree": 0}, "on_each_pair's_order": {"agree": 5, "disagree": 0, "too_close_to_tell": 1}, "mean_difference": 2.15, "mean_absolute_difference_as_percent_of_the_mean_size": 3.2, "mean_absolute_difference_in_changes_between_members_as_percent_of_their_mean_size": 35.5}, "PBEsol against r²SCAN+rVV10": {"on_each_member's_sign": {"agree": 4, "disagree": 0}, "on_each_pair's_order": {"agree": 6, "disagree": 0}, "mean_difference": -0.15, "mean_absolute_difference_as_percent_of_the_mean_size": 0.4, "mean_absolute_difference_in_changes_between_members_as_percent_of_their_mean_size": 15.4}, "LDA against r²SCAN+rVV10": {"on_each_member's_sign": {"agree": 4, "disagree": 0}, "on_each_pair's_order": {"agree": 6, "disagree": 0}, "mean_difference": -1.75, "mean_absolute_difference_as_percent_of_the_mean_size": 2.6, "mean_absolute_difference_in_changes_between_members_as_percent_of_their_mean_size": 9.5}}}]}